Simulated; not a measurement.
{"property": "hyperfine couplings of a paramagnetic defect, as ESR and ENDOR would see them", "host": "monoclinic HfO₂", "formula": "HfO2", "defect": "vanadium (V, which isn't a vacancy) on a site of Hf", "symbol": "V_Hf", "charge": 0, "spin_S": "1/2", "method": "Every coupling is calculated by DFT, and not measured, in the plane-wave PAW program VASP 6.6.1 (a patched build), with the tensors as in Szász, Hornos, Marsman and Gali (Phys. Rev. B 88, 075202). Each is under its method's name: the screened hybrid HSE06; DD-PBE0, an unscreened hybrid with a share of 1/ε∞ = 0.22 of exact exchange (with ε∞ from r²SCAN in our DFT code); the meta-GGA r²SCAN; or the GGA PBEsol. With less exact exchange a trapped carrier tends to spread further. The cell has 144 sites, on r²SCAN's lattice from our DFT code, with the Γ point alone, a cutoff of 400 eV and the PAW files Hf_sv, O and V_pv. The starting structure and the spin came from an earlier search over sites, shapes and spins, in r²SCAN and HSE06 in our DFT code. HSE06 relaxed it at that spin, aiming at forces under 0.05 eV/Å. Each method was then made self-consistent at that one structure and spin, from HSE06's orbitals. The contact term includes VASP's perturbative term for the core's polarisation at O and V, which VASP finds with a GGA's potential in every method. It leaves out the frozen core's polarisation at Hf. No quadrupole coupling is given for Hf, as the field gradient there depends too much on the PAW file or on spin–orbit coupling. The calculation is scalar-relativistic, with no spin–orbit coupling, and so has no g shift and no orbital term. It has no vibrations either. Nuclear spins, moments and abundances are from EasySpin's table, after Stone (IAEA INDC(NDS)-0658 and 0650). For V the quadrupole moment is from Stone's later table (INDC(NDS)-0833).", "lab_check": "For transition-metal guests' own nuclei, the method missed its check against 28 measured couplings: HSE06's median error in a coupling's size was 39%, with 8 within 30%. DD-PBE0's was 39%, r²SCAN's 51% and PBEsol's 48%. Even the 16 d³ and d⁵ ions of V to Fe, which have little orbital moment, were all too small in size in HSE06, by 30 to 57%. The 5 d⁷ and d⁸ ions of Co, Ni and Cu, whose orbital term is left out, were all too large, by 15 to 216%. For nuclei other than transition-metal guests' own, the method passed its check against 73 measured couplings of 45 centres: HSE06's median error in a coupling's size was 7%, with 65 within 30%. DD-PBE0's was 7%, r²SCAN's 10% and PBEsol's 19%. HSE06's median error in 16 measured quadrupole couplings' sizes was 8%, and 58 of 71 centres had the point group of their source's model. Signs weren't checked, and many of the measured values were read from abstracts or from others' tables. Another 8 measured centres have no finished calculation.", "known_error": "In tests in HSE06 on a few centres, the largest coupling of the atom with the most spin changed by up to 7% in a cell twice as large (5 centres, in SiC, AlN, Si₃N₄ and HfO₂), by up to 3% with a higher cutoff and finer grids (9 centres), and by under 1% when relaxed further (10). In the first two of those tests, weaker couplings changed by up to 11% and 6%. All of those were at the Γ point. For five more centres in smaller cells of InGaZnO₄, In₂O₃ and ZnO, three of them at a mean-value point, the higher cutoff and finer grids changed none by over 4%. In narrower gaps the spin reaches further, and the errors are larger: for Se⁺ in Si, in PBEsol, 512 sites on a mesh changed the nearest Si's coupling by about 20%, and a weaker one by over a factor of two. Each PAW file was tested on a few small radicals or free ions, against all-electron X2C in PySCF in the same functional, with the coupling's operator by our own code. Each isotope below has VASP's error in a for the worst test with s-like spin, and for the worst with pure p or d spin, whose a comes from polarisation alone, where there was such a test. Those errors are percentages of the all-electron HSE06 value, and a positive one lies on the side away from zero. With p or d spin, much of r²SCAN's and PBEsol's difference from HSE06 in a is this error in the core's treatment, so b and the atoms' spins compare the functionals more fairly. The field gradients weren't tested in that way. Quadrupole couplings of B, Zn, Ga, Ge and In may be somewhat off. Searching 47 defects again, with three times the random moves, found a state that was over 0.1 eV lower at 5 of their 154 stable charges (3%), all in oxides.", "definitions": "Couplings are for H = S·A·I, with the state's whole spin S, and include the sign of the isotope's magnetic moment. The isotropic part a is the contact term. The axial part b is half of the dipolar principal value of largest size, so an axial tensor has a + 2b along its axis and a − b across it. At g = 2, 28.0 MHz splits a line by 1 mT. Vzz is the electric field gradient's principal value of largest size, and η is |Vxx − Vyy|/|Vzz|. In the methods other than HSE06, b and Vzz are from the principal values whose axes lie nearest to HSE06's. An atom's spin is the net spin, in electrons, of all the space that is nearer to it than to any other atom, so a vacancy's is shared among its neighbours. The parts by angular momentum are those within its PAW sphere, which misses much of a diffuse orbital and can take in some of a neighbour's. Places are in Å from the defect's middle. They and the axes are in the Cartesian frame of the primitive cell below. A small v is a vacancy.", "notes": ["Spin lies in the d shell of V. Except in high-spin d⁵ and octahedral d³, the missing orbital term can change its couplings by up to a factor of three, or even their sign."], "structure_in_HSE06": {"in_words": "One V lies on a 7-fold site of Hf, with 7 O at 1.84 to 2.34 Å.", "atoms_as_element_x_y_z_spin": ["V 0.00 0.00 0.00 1.02", "O 0.99 -1.36 -0.74 -0.01", "O 1.48 1.14 0.22 -0.01", "O 0.63 -0.59 1.75 0.00", "O -1.60 -1.00 0.88 0.00", "O -0.73 1.49 -1.42 0.00", "O -1.20 1.63 1.17 0.00", "O -1.26 -1.00 -1.70 -0.01"]}, "spin_on_all_atoms_by_element": {"HSE06": {"Hf": 0.01, "O": -0.03, "V": 1.02}, "DD-PBE0": {"Hf": 0.01, "O": -0.03, "V": 1.02}, "r²SCAN": {"Hf": 0.02, "O": -0.04, "V": 1.02}, "PBEsol": {"Hf": 0.02, "O": 0.0, "V": 0.97}}, "isotopes": {"⁵¹V": {"I": "7/2", "γ/2π_MHz/T": 11.213, "Q_barn": -0.052, "natural_abundance_percent": 99.75, "tests_on_radicals": {"with pure d spin": {"all_electron_a_in_HSE06_MHz": -278, "VASP's_error_percent": {"HSE06": 1, "PBEsol": 5}}}}, "¹⁷O": {"I": "5/2", "γ/2π_MHz/T": -5.774, "Q_barn": -0.0256, "natural_abundance_percent": 0.038, "tests_on_radicals": {"with s-like spin": {"all_electron_a_in_HSE06_MHz": -275, "VASP's_error_percent": {"HSE06": 3, "r²SCAN": 15, "PBEsol": 6}}, "with pure p spin": {"all_electron_a_in_HSE06_MHz": -58.8, "VASP's_error_percent": {"HSE06": 5, "r²SCAN": 69, "PBEsol": 19}}, "VASP's_error_in_b_in_HSE06_percent": 2}}, "¹⁷⁷Hf": {"I": "7/2", "γ/2π_MHz/T": 1.728, "Q_barn": 3.37, "natural_abundance_percent": 18.6, "tests_on_radicals": {"with pure d spin": "none", "with s-like spin": {"all_electron_a_in_HSE06_MHz": 511, "VASP's_error_percent": {"HSE06": 10, "r²SCAN": 10, "PBEsol": 12}}, "VASP's_error_in_b_in_HSE06_percent": -7}}}, "about_the_shells": "No symmetry was imposed on the runs. The approximate point group has those of the crystal's operations that keep the nearby atoms within 0.07 Å (0.2 Å in a flexible network, if its bonds match), and the main spins and their couplings within 15%, in HSE06 or on a mesh if one was run. Spins and tensors are averaged over it, since the supercell and its k-point often have less symmetry than the defect. Where they split like nuclei by more than that, the group found is too low. A shell is the nuclei of one element that lie about as far from the defect's middle and whose principal values match within about 5% of the largest, by symmetry or by chance. Its values are their mean, and its place, neighbours and axis are those of one of them. Only the defect's own atoms, those with the most spin and the most strongly coupled are given, and none that lies nearly as close to the defect's image in the next cell. The values are for one frozen structure, whose spin can be gathered on fewer atoms than ESR finds. A real centre that hops or tunnels between like distortions shows their average, and one on another of the host's sites may differ.", "approximate_point_group": "C1", "shells": [{"nucleus": "⁵¹V", "count": 1, "role": "the defect's own and the one with the most spin in HSE06", "place_Å": "0.00 0.00 0.00", "neighbours": "7 O at 1.84 to 2.34 Å", "spin_on_each_atom": {"HSE06": 1.022, "DD-PBE0": 1.016, "r²SCAN": 1.022, "PBEsol": 0.974}, "spin_in_its_sphere_in_HSE06": {"s": 0.007, "p": 0.008, "d": 0.998}, "isotropic_a_MHz": {"HSE06": -130, "DD-PBE0": -131, "PBEsol": -119}, "core's_part_of_a_in_HSE06_MHz": -260, "axial_b_MHz": {"HSE06": 99.4, "DD-PBE0": 98.6, "r²SCAN": 88.5, "PBEsol": 90.8}, "principal_values_in_HSE06_MHz": [-313, -147, 68.4], "quadrupole_coupling_eQVzz/h_MHz": {"HSE06": 13.2, "DD-PBE0": 13.1, "r²SCAN": 11.8, "PBEsol": 11.5}, "η_in_HSE06": 0.43}, {"nucleus": "¹⁷O", "count": 1, "place_Å": "0.99 -1.36 -0.74", "from_the_nearest_atom_with_the_most_spin_Å": 1.84, "neighbours": "1 V at 1.84 Å and 2 Hf at 2.14 to 2.18 Å", "spin_on_each_atom": {"HSE06": -0.013, "DD-PBE0": -0.012, "r²SCAN": -0.014, "PBEsol": -0.002}, "spin_in_its_sphere_in_HSE06": {"s": -0.001, "p": -0.022}, "isotropic_a_MHz": {"HSE06": 7.49, "DD-PBE0": 7.16, "r²SCAN": 6.3, "PBEsol": 5.87}, "core's_part_of_a_in_HSE06_MHz": -3.34, "axial_b_MHz": {"HSE06": -6.22, "DD-PBE0": -6.16, "r²SCAN": -6.31, "PBEsol": -5.69}, "principal_values_in_HSE06_MHz": [18.1, 9.32, -4.95], "axis_of_b_in_HSE06": "0.62 0.08 0.78", "quadrupole_coupling_eQVzz/h_MHz": {"HSE06": -2.65, "DD-PBE0": -2.58, "r²SCAN": -2.38, "PBEsol": -2.13}, "η_in_HSE06": 0.86}, {"nucleus": "¹⁷O", "count": 1, "place_Å": "1.48 1.14 0.22", "from_the_nearest_atom_with_the_most_spin_Å": 1.88, "neighbours": "1 V at 1.88 Å and 2 Hf at 2.10 to 2.17 Å", "spin_on_each_atom": {"HSE06": -0.007, "DD-PBE0": -0.006, "r²SCAN": -0.012, "PBEsol": 0.002}, "spin_in_its_sphere_in_HSE06": {"s": -0.001, "p": -0.014}, "isotropic_a_MHz": {"HSE06": 6.14, "DD-PBE0": 5.86, "r²SCAN": 5.67, "PBEsol": 5.14}, "core's_part_of_a_in_HSE06_MHz": -2.02, "axial_b_MHz": {"HSE06": -4.84, "DD-PBE0": -4.79, "r²SCAN": -4.91, "PBEsol": -4.47}, "principal_values_in_HSE06_MHz": [13.2, 8.77, -3.54], "axis_of_b_in_HSE06": "-0.28 0.89 -0.37", "quadrupole_coupling_eQVzz/h_MHz": {"HSE06": -2.9, "DD-PBE0": -2.84, "r²SCAN": -2.6, "PBEsol": -2.33}, "η_in_HSE06": 0.44}, {"nucleus": "¹⁷⁷Hf", "count": 1, "place_Å": "0.29 -2.07 -2.67", "from_the_nearest_atom_with_the_most_spin_Å": 3.39, "neighbours": "7 O at 2.04 to 2.24 Å", "spin_on_each_atom": {"HSE06": 0.003, "DD-PBE0": 0.003, "r²SCAN": 0.003, "PBEsol": 0.004}, "spin_in_its_sphere_in_HSE06": {"d": 0.002}, "isotropic_a_MHz": {"HSE06": 11.8, "DD-PBE0": 12.0, "r²SCAN": 12.9, "PBEsol": 14.7}, "axial_b_MHz": {"HSE06": 0.55, "DD-PBE0": 0.56, "r²SCAN": 0.54, "PBEsol": 0.62}, "principal_values_in_HSE06_MHz": [12.9, 11.4, 11.1], "axis_of_b_in_HSE06": "0.01 0.46 0.89"}, {"nucleus": "¹⁷⁷Hf", "count": 1, "place_Å": "2.33 0.50 2.11", "from_the_nearest_atom_with_the_most_spin_Å": 3.19, "neighbours": "7 O at 2.03 to 2.26 Å", "spin_on_each_atom": {"HSE06": 0.001, "DD-PBE0": 0.001, "r²SCAN": 0.001, "PBEsol": 0.002}, "spin_in_its_sphere_in_HSE06": {"d": 0.001}, "isotropic_a_MHz": {"HSE06": 8.79, "DD-PBE0": 8.99, "r²SCAN": 9.15, "PBEsol": 11.0}, "axial_b_MHz": {"HSE06": 0.4, "DD-PBE0": 0.41, "r²SCAN": 0.36, "PBEsol": 0.49}, "principal_values_in_HSE06_MHz": [9.6, 8.63, 8.13], "axis_of_b_in_HSE06": "0.70 0.30 0.65"}, {"nucleus": "¹⁷O", "count": 1, "place_Å": "0.63 -0.59 1.75", "from_the_nearest_atom_with_the_most_spin_Å": 1.95, "neighbours": "1 V at 1.95 Å and 2 Hf at 2.05 to 2.06 Å", "spin_on_each_atom": {"HSE06": -0.001, "DD-PBE0": 0.0, "r²SCAN": 0.002, "PBEsol": 0.005}, "spin_in_its_sphere_in_HSE06": {"s": -0.001, "p": -0.009}, "isotropic_a_MHz": {"HSE06": 3.25, "DD-PBE0": 3.05, "r²SCAN": 1.27, "PBEsol": 2.64}, "core's_part_of_a_in_HSE06_MHz": -1.21, "axial_b_MHz": {"HSE06": -3.45, "DD-PBE0": -3.4, "r²SCAN": -3.19, "PBEsol": -3.14}, "principal_values_in_HSE06_MHz": [8.76, 4.63, -3.65], "axis_of_b_in_HSE06": "0.95 -0.17 -0.27", "quadrupole_coupling_eQVzz/h_MHz": {"HSE06": -2.58, "DD-PBE0": -2.55, "r²SCAN": -2.37, "PBEsol": -2.23}, "η_in_HSE06": 0.69}, {"nucleus": "¹⁷O", "count": 1, "place_Å": "-1.60 -1.00 0.88", "from_the_nearest_atom_with_the_most_spin_Å": 2.08, "neighbours": "1 V at 2.08 Å and 3 Hf at 2.15 to 2.25 Å", "spin_on_each_atom": {"HSE06": -0.005, "DD-PBE0": -0.004, "r²SCAN": -0.005, "PBEsol": -0.001}, "spin_in_its_sphere_in_HSE06": {"s": -0.001, "p": -0.01}, "isotropic_a_MHz": {"HSE06": 2.93, "DD-PBE0": 2.79, "r²SCAN": 1.82, "PBEsol": 2.66}, "core's_part_of_a_in_HSE06_MHz": -1.6, "axial_b_MHz": {"HSE06": 2.05, "DD-PBE0": 2.01, "r²SCAN": 1.92, "PBEsol": 1.86}, "principal_values_in_HSE06_MHz": [7.04, 2.56, -0.81], "quadrupole_coupling_eQVzz/h_MHz": {"HSE06": -1.88, "DD-PBE0": -1.88, "r²SCAN": -1.89, "PBEsol": -1.79}, "η_in_HSE06": 0.64}, {"nucleus": "¹⁷O", "count": 1, "place_Å": "-0.73 1.49 -1.42", "from_the_nearest_atom_with_the_most_spin_Å": 2.18, "neighbours": "3 Hf at 2.14 to 2.25 Å and 1 V at 2.18 Å", "spin_on_each_atom": {"HSE06": 0.003, "DD-PBE0": 0.004, "r²SCAN": 0.004, "PBEsol": 0.007}, "spin_in_its_sphere_in_HSE06": {"p": -0.004}, "isotropic_a_MHz": {"HSE06": 2.59, "DD-PBE0": 2.49, "r²SCAN": 0.81, "PBEsol": 2.66}, "core's_part_of_a_in_HSE06_MHz": -0.52, "axial_b_MHz": {"HSE06": -2.56, "DD-PBE0": -2.58, "r²SCAN": -2.78, "PBEsol": -2.75}, "principal_values_in_HSE06_MHz": [7.01, 3.29, -2.53], "axis_of_b_in_HSE06": "0.79 0.27 -0.54", "quadrupole_coupling_eQVzz/h_MHz": {"HSE06": -1.89, "DD-PBE0": -1.88, "r²SCAN": -1.81, "PBEsol": -1.8}, "η_in_HSE06": 0.23}], "agreement_between_methods": {"about": "Each is against HSE06. The overlap is 1 − Σ|s − s′|/Σ(|s| + |s′|) over all atoms, and is 1 where their spins are the same. The counts and the mean are over the shells above that have a principal value of 5 MHz or more in HSE06, and the mean is of the changes' sizes, in the principal value whose axis lies nearest to that of HSE06's largest. DD-PBE0 has nearly HSE06's share of exact exchange in this host, so their agreement is little test.", "DD-PBE0": {"overlap_of_the_atoms'_spins": 0.99, "shells_with_the_same_sign_of_a": "8 of 8", "same_strongest_shell": true, "mean_change_in_the_largest_principal_value_percent": 2}, "r²SCAN": {"overlap_of_the_atoms'_spins": 0.99, "shells_with_the_same_sign_of_a": "8 of 8", "same_strongest_shell": true, "mean_change_in_the_largest_principal_value_percent": 13}, "PBEsol": {"overlap_of_the_atoms'_spins": 0.95, "shells_with_the_same_sign_of_a": "8 of 8", "same_strongest_shell": true, "mean_change_in_the_largest_principal_value_percent": 15}}, "host_crystal": {"space_group": "P2_1/c", "primitive_cell_Å": ["5.1136 0.0000 -0.0068", "0.0000 5.1816 0.0000", "-0.8647 0.0000 5.2237"], "supercell_matrix": [[-1, 2, -1], [1, 2, 1], [2, -1, -1]], "nearest_image_Å": 12.4}, "run_times": ["a rough start in PBEsol or PBEsol+U, an HSE06 relaxation, and the couplings in HSE06 and then in the three other methods, in VASP (144 atoms): 11,002 s on 16 vCPUs (AMD EPYC)."]}